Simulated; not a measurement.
{"formula": "Y2Pd6As3", "space_group": "P-62m", "property": "electric field gradients and quadrupole couplings", "method": {"name": "r²SCAN", "program": "dft", "known_error": "In our tests on 74 crystals, 83 quadrupole couplings of various elements lay typically 10% from the measured ones, and within 25% four times in five, though small ones can be far off."}, "notes": ["The gradients are for atoms at rest. Vzz is the tensor's principal value of largest size. A coupling is the size of eQVzz/h, for the isotope's tabulated quadrupole moment Q (Stone, IAEA, INDC(NDS)-0833, 2021). A site's number counts its element's sites in the structure's order."], "caution": "Some of these results are doubtful; see the notes after them.", "values": {"sites": {"Y": {"Vzz_1e21_V_per_m2": 3.87, "asymmetry": 0.0}, "Pd1": {"Vzz_1e21_V_per_m2": null}, "Pd2": {"Vzz_1e21_V_per_m2": null}, "As": {"Vzz_1e21_V_per_m2": -0.58, "asymmetry": 0.72, "Vzz_axis": "at right angles to c (towards a neighbouring Pd)", "isotope": "75As", "quadrupole_coupling_size_MHz": 4.34, "highest_NQR_line_MHz": 2.35}}}, "structure": {"cell": {"a": 7.373, "c": 4.268}, "sites": [["Y", "2c", "1/3", "2/3", 0], ["Pd", "3f", 0.2127, 0, 0], ["Pd", "3g", 0.7002, 0, 0.5], ["As", "3g", 0.3731, 0, 0.5]], "relaxed_in": "r²SCAN", "starting_structure": "a guess, made by putting other elements into a known structure and scaling its cell"}, "ground_state": {"method": "r²SCAN", "program": "dft", "energy_above_hull_meV_per_atom": 47, "magnetic_order": "none"}, "notes_on_the_results": {"notes": ["In 10²¹ V/m², Vzz comes out as −2.7 (asymmetry 0.03) at Pd1 and +1.93 (asymmetry 0.14) at Pd2. That isn't given as a value, since it's what is left of large parts that cancel, on which our codes have disagreed.", "At As, a coarser mesh of k-points changes the gradient by 20%.", "By Löwdin's projections, As's p orbital along the axis of Vzz holds 1.24 electrons, and the two across it 1.25 each on average. These counts move charge from anions to cations, so they compare only between sites with like neighbours, and to about 0.03 electron. In our tests an imbalance of under 0.2 electron followed the gradient poorly.", "At Y, a coarser mesh of k-points may change the gradient by up to a quarter, or by 0.04 × 10²¹ V/m² where it is small."]}, "run_times": {"this_property": ["r²SCAN single point with electric field gradients (11 atoms, 1,215 k-points): 27 s on 16 vCPUs (Intel Xeon).", "r²SCAN single point with electric field gradients (11 atoms, 588 k-points): 55 s on 4 vCPUs (Intel Xeon).", "r²SCAN single point (11 atoms, 588 k-points): 81 s on 4 vCPUs (Intel Xeon).", "Together these used 16 vCPU-minutes."]}}